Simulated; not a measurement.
{"formula": "FeGeF4", "space_group": "C2/c", "property": "effective masses", "method": {"name": "r²SCAN+U+rVV10 without spin–orbit coupling or phonons, as the bare bands' conductivity masses, averaged over each edge's carriers at 300 K", "program": "The DFT code and BoltzTraP2 26.3.1"}, "notes": ["A carrier's mass is the harmonic mean over directions.", "The distance to the next band is the least at one k-point, among the states within 0.1 eV of the edge.", "The moments are held in their order, which a real crystal may have lost at 300 K. Another order, even of nearly the same energy, can halve or double a heavy mass.", "Values are capped at 50 mₑ. A heavier mass is only rough, and the interpolation's noise can make it far too light.", "These masses can depend strongly on the U, and with the same U two codes differed by a quarter in one of our tests. Real carriers in such a crystal may hop as small polarons, which are left out.", "The remaining notes are on the crystal's structure and ground state.", "In our tests on five chlorides and bromides, the gap in r²SCAN with a U was up to 1.5 eV too narrow. We have tested no fluoride, whose gap may be several eV too narrow.", "r²SCAN+U+rVV10 can choose the wrong magnetic order, or give one to a crystal that really has none."], "caution": "Some of these results are doubtful; see the notes after them.", "values": {"electron_mass_mₑ": 0.99, "electron_masses_by_direction_mₑ": {"at 13° from c": 0.68, "along b": 1.3, "at 13° from the normal to the bc plane": 1.3}, "electron_mass_within_layers_mₑ": 0.9, "electron_density_of_states_mass_mₑ": 1.5, "effective_density_of_conduction_states_at_300_K_per_cm3": 4.5e+19, "distance_to_the_next_conduction_band_of_its_spin_eV": 0.02, "hole_mass_mₑ": 15, "hole_masses_by_direction_mₑ": {"at 3° from the normal to the bc plane": 5.1, "at 3° from c": "over 50", "along b": "over 50"}, "hole_mass_within_layers_mₑ": 10, "hole_density_of_states_mass_mₑ": 16, "effective_density_of_valence_states_at_300_K_per_cm3": 1.6e+21, "distance_to_the_next_valence_band_of_its_spin_eV": 0.1}, "structure": {"cell": {"a": 6.869, "b": 13.56, "c": 4.599, "beta": 129.04}, "sites": [["Fe", "4e", 0, 0.1854, 0.25], ["Ge", "4e", 0, 0.5884, 0.25], ["F", "8f", 0.1425, 0.3087, 0.6404], ["F", "8f", 0.1839, 0.1095, 0.7094]], "relaxed_in": "r²SCAN+U+rVV10 (U = 2.5 eV on Fe)", "starting_structure": "a calculated one from the Alexandria database"}, "ground_state": {"method": "r²SCAN+U+rVV10", "program": "dft", "energy_above_hull_meV_per_atom": 131, "magnetic_order": "antiferromagnetic"}, "notes_on_the_results": {"notes": ["Holes: 5.13 mₑ at 3° from the normal to the bc plane, 420 at 3° from c and 950 along b, with a harmonic mean of 15.1. Within the layers the mass runs from 5.13 mₑ at 3° from the normal to the bc plane to 420 at 3° from c, with a harmonic mean of 10.1, or 9.31 with the heavier counted as 50. Their density-of-states mass, with all bands and valleys, is 16.0 mₑ. At the edge's own wavevector, the next band of its spin lies 0.34 eV lower. Among the states within 0.1 eV of the edge, that vertical distance falls to about 0.10 eV.", "The magnetic cell is twice as large as the crystal's primitive cell. That folds the bands, so the next band can be the same one, brought from another wavevector."], "on_the_method": {"known_error": "We have no test on magnets or on bands as narrow as its holes', whose masses depend strongly on the functional and the U, and whose real carriers often hop as small polarons."}}, "run_times": {"this_property": ["r²SCAN+U+rVV10 single point with band energies, 6 runs (24 atoms, 120 k-points, spin-polarised): from 23 s (bands at 2 k-points) to 81 s (bands at 320 k-points) on 16 vCPUs (AMD EPYC), summing to 6.0 min.", "BoltzTraP2, band interpolation and Boltzmann transport (24 atoms, 12 bands, 591 irreducible k-points): 15 s on 4 vCPUs (AMD EPYC).", "Together these used 98 vCPU-minutes."]}}